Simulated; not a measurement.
{"formula": "Ta2CrFe", "space_group": "Fm-3m", "property": "magnetic moments under pressure", "method": {"name": "r²SCAN, from cells of slightly less and more volume with the shape and atoms relaxed, at 0 K", "program": "dft", "known_error": "In our tests of r²SCAN on three strongly magnetic metals, the net moment's fall with pressure was within 12% of the measured one in two of them, but three times too small in YFe₂, and in 29 crystals whose d ln m/d ln V was 1 or more, another meta-GGA found no magnetic order in half, and typically differed by a factor of two in the rest."}, "notes": ["The values leave out spin–orbit coupling.", "The remaining notes are on the crystal's structure and ground state.", "r²SCAN puts the magnetic metals Cr, Fe and Co too low in energy beside many of their compounds, so one that has been made can seem unstable, most of all where that element is among its competing phases.", "r²SCAN can give a metal moments that are too large, or that the real one lacks, and can choose the wrong order."], "values": {"log_moment_slope_with_log_volume": 8.88, "hydrostatic_bulk_modulus_GPa": 230}, "structure": {"cell": {"a": 6.108}, "sites": [["Ta", "8c", 0.25, 0.25, 0.25], ["Cr", "4a", 0, 0, 0], ["Fe", "4b", 0.5, 0.5, 0.5]], "relaxed_in": "r²SCAN", "starting_structure": "a calculated one from the Open Quantum Materials Database"}, "ground_state": {"method": "r²SCAN", "program": "dft", "energy_above_hull_meV_per_atom": 54, "magnetic_order": "antiferromagnetic"}, "notes_on_the_results": {"notes": ["With 2% less and more volume (steps of 0.02 in ln V), and the shape and atoms relaxed, in the same magnetic order, the pressure changes by +4.79 and −4.42 GPa, which is a bulk modulus of 230 GPa.", "The integral of the spin density's size, which is 0.31 μB per atom, changes by −19.61% when squeezed and by +15.93% when stretched, so d ln m/d ln V is 8.88."]}, "run_times": {"this_property": ["r²SCAN relaxation in a fixed cell, 5 runs (16 atoms, 392 k-points, spin-polarised, 1 step): 19 to 32 s each on 16 vCPUs, summing to 2.1 min."]}}